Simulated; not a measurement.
{"what": "the Si 2p XPS line at a defect", "defect": "a vacancy of O", "place": "3.8 Å from the electrode's outer plane at interface 2, in the amorphous SiO₂", "stack": "amorphous SiO₂ between TiN(001) electrodes with 1.7 more O per nm²", "series": ["XPS lines: A vacancy of O, in a stack of amorphous SiO₂ between TiN(001) electrodes with 1.7 more O per nm², by its depth"], "model": "The clean cell has 266 atoms and an area of 116 Å², with sides of 10.8 and 10.8 Å. It repeats the electrode and the oxide with no vacuum, so it's a shorted capacitor with two interfaces, whose outer planes of metal are 20.8 Å apart. The electrode is 5 atomic planes of rock-salt TiN(001). It has r²SCAN's lattice. The oxide has 2 O atoms beyond its formula for each interface. The learned potential PET-MAD melted the oxide and cooled it over 19 ps to its bulk's density, with springs that kept the electrode whole, the silica fully bonded and the layers from mixing. r²SCAN took the lowest of 2 such stacks, tried 14 local disturbances on it (none of the last round lowered it by over 0.06 eV), and relaxed its atoms and period. It is one model, and a real interface has many structures. A barrier comes from a straight line through the oxide's inner potentials, extended towards the metal, though in a glass they can bend. ", "method": "XPS binding energies by ΔSCF in VASP 6.6.1, with plane waves to 420 eV and PAW potentials, in the meta-GGA r²SCAN, the meta-GGA LAK and the GGA PBEsol, each self-consistent. A binding energy is the total energy with one core electron taken from one atom, less the ground state's, with the atoms held. The valence electrons relax about the hole. The hole is spherical and has no spin, and the other core electrons are frozen, so there are no multiplets, spin–orbit splittings, satellites or widths. The structures were relaxed beforehand in our DFT code's r²SCAN. The runs have the one k-point (¼, ¼, 0), 0.2 eV of Gaussian smearing and no spin. The electron goes to the Fermi level, so the cell stays neutral. The hole's periodic images are removed by this study's own model of a Gaussian charge between grounded plates, with the oxide's calculated optical permittivity. The metal's electrons screen the hole, partly on its own atom, whose gain is counted in the bands within about 1 eV of the Fermi level. Holes are made only in the metal and within about 5.5 Å of it, since in so small a cell a further one and its images can pull the oxide's conduction band down to the Fermi level. The defect has the lowest form that a search found near its site, from starts that were built by rule or proposed by learned potentials. It's named as it was built, and its bonds show what it became. Only a few of the added and near atoms have a hole. Most near ones were picked for a bond to an added atom or for the largest change of their potential in our DFT code, so they aren't typical. The Fermi level sets its charge. Its own images are removed by that model too, with the static permittivity and a charge that is fitted to the far atoms' levels. The PAW files are N, O, Si_GW and Ti_sv. Where mixing didn't settle, a run went on by direct minimisation, and any error from FEXCP is that first try's.", "known_errors": "Against measurements, this study's HSE06 values (r²SCAN's at metals) were off on average by 0.32 eV (28.4%) in 55 shifts of atoms at interfaces or defects (with the right sign in 50 of the 51 of 0.3 eV or more), 0.33 eV (12.1%) in 16 shifts between layers (with the right sign in 16 of the 16 of 0.3 eV or more) and 0.42 eV (42% of a typical shift of 1 eV) in 38 lines counted from another element's or from a metal's Fermi level. Our marks are 25% with nine right signs in ten for each of the first two groups, and 0.5 eV for the third. By those, the first misses. Without GeO₂'s values, whose miss led us to change Ge's PAW file, the first group was 0.29 eV (26.6%) off, and the first misses. 49 more measured values have no calculated one. A measured peak's assignment to a bonding is itself often inferred, and some were measured on another shell, as Ga's and Ge's 3d. Of the shifts in the first two groups, Si's 36 were 0.20 eV (10.8%) off. As a test of the frozen core, HSE06's shifts between gas molecules were set against all-electron ΔSCF in PySCF: Si 2p was, on average over 5 shifts, 0.26 eV (12%) too large. The oxide's binding energies include this model's interface dipole, and are probably too high: against 18 measurements, such stacks' barriers for electrons in our DFT code's HSE06 were 0.8 eV off on average (25%) with oxidised interfaces and 1.3 eV (42%) with stoichiometric ones, mostly too low. In r²SCAN, in two stacks on Ru, a 4 × 4 mesh of k-points lowered the metal's line by 0.12 to 0.13 eV, which can be most of a metal atom's shift, and six of the oxide's by up to 0.06 eV (6% of a shift of 1 eV). In four stacks, twice the area moved eight of the oxide's lines by −0.07 to +0.12 eV. It raised most those whose hole draws part of an electron into the oxide, as happens where the barrier is low. ", "conventions": "A shift is positive where the binding energy is higher, and counts from a layer's mean line in the clean stack: Si 2p from that of the amorphous SiO₂. A mean line is that of the layer's regular inner atoms, with their mean initial state and the mean screening of up to three of them. In the oxide they are those 3 to 5.5 Å from the metal, which screens them more than it would a thick film, and so unevenly that this zero is uncertain by a few tenths of an eV. A shift's initial-state part is that of the core's Kohn–Sham level in the ground state, and its final-state part is the rest, which comes from how the hole is screened. Each binding energy is calculated as a difference from the same line in a gas, and put on an absolute scale by the measured Si 2p at 107.3 eV in SiH₄ (as given in Ozaki, arXiv:1607.05544, 2016). A shift uses no measured value. Bader charges are our DFT code's, in r²SCAN, without the hole. Atoms keep their numbers in the clean stack. A depth counts from the plane that divides two layers, which an interface's own atoms can lie on either side of. Added atoms follow the last. A change is an atom's binding energy with the defect, less its own in the clean stack. Places in Å count from the defect's centre, with z across the layers.", "mean_lines_of_the_clean_stack": [{"line": "Si 2p", "layer": "amorphous SiO₂", "inner_atoms": 13, "of_which_a_hole_counts_in_the_mean": 3, "shift_eV": "the zero", "Si 2p binding energy from the Fermi level, eV": {"r²SCAN": 103.73, "LAK": 103.95, "PBEsol": 103.39}, "standard_deviation_of_their_initial_state_shifts_in_PBEsol_eV": 0.28, "part of the line that is screening by the other layers, in the continuum model, eV": -0.71}], "the_same_atoms_in_the_clean_stack": [{"atom": "Si141", "place": "3.7 Å into the amorphous SiO₂ from the electrode's outer plane at interface 2", "bonds_angstrom": {"O248": 1.596, "O257": 1.606, "O243": 1.638, "O244": 1.705}, "bader_charge": 3.33, "Si 2p shift, eV": {"r²SCAN": 0.07, "LAK": 0.08, "PBEsol": 0.06}, "parts_of_PBEsol's_shift_eV": {"initial_state": 0.1, "final_state": -0.04}, "Si 2p binding energy from the Fermi level, eV": {"r²SCAN": 103.8, "LAK": 104.02, "PBEsol": 103.45}, "its_gain_of_electrons_with_the_hole_in_r²SCAN": 0.01}, {"atom": "Si197", "place": "2.9 Å into the amorphous SiO₂ from the electrode's outer plane at interface 2", "bonds_angstrom": {"O132": 1.573, "O248": 1.604, "O201": 1.636, "O189": 1.722}, "bader_charge": 3.32, "Si 2p shift, eV": {"r²SCAN": -0.69, "LAK": -0.7, "PBEsol": -0.67}, "parts_of_PBEsol's_shift_eV": {"initial_state": -0.43, "final_state": -0.24}, "Si 2p binding energy from the Fermi level, eV": {"r²SCAN": 103.03, "LAK": 103.25, "PBEsol": 102.72}, "its_gain_of_electrons_with_the_hole_in_r²SCAN": 0.01}], "with_the_defect": [{"place": "3.8 Å into the amorphous SiO₂ from the electrode's outer plane at interface 2", "new_bonds_angstrom": {"Si141–Si197": 2.36}, "atoms_with_a_hole": [{"atom": "Si141", "which": "1.3 Å from the defect's centre", "place": "3.5 Å into the amorphous SiO₂ from the electrode's outer plane at interface 2", "bonds_angstrom": {"O257": 1.622, "O243": 1.661, "O244": 1.722, "Si197": 2.356}, "bader_charge": 2.41, "Si 2p shift, eV": {"r²SCAN": -0.75, "LAK": -0.78, "PBEsol": -0.66}, "parts_of_PBEsol's_shift_eV": {"initial_state": -0.01, "final_state": -0.65}, "Si 2p binding energy from the Fermi level, eV": {"r²SCAN": 102.98, "LAK": 103.17, "PBEsol": 102.73}, "its_gain_of_electrons_with_the_hole_in_r²SCAN": 0.1, "change_eV": {"r²SCAN": -0.82, "LAK": -0.86, "PBEsol": -0.72}, "parts_of_PBEsol's_change_eV": {"initial_state": -0.1, "final_state": -0.62}}, {"atom": "Si197", "which": "1.4 Å from the defect's centre", "place": "2.9 Å into the amorphous SiO₂ from the electrode's outer plane at interface 2", "bonds_angstrom": {"O132": 1.59, "O201": 1.654, "O189": 1.743, "Si141": 2.356}, "bader_charge": 2.54, "Si 2p shift, eV": {"r²SCAN": -1.29, "LAK": -1.33, "PBEsol": -1.18}, "parts_of_PBEsol's_shift_eV": {"initial_state": -0.46, "final_state": -0.72}, "Si 2p binding energy from the Fermi level, eV": {"r²SCAN": 102.43, "LAK": 102.62, "PBEsol": 102.21}, "its_gain_of_electrons_with_the_hole_in_r²SCAN": 0.07, "change_eV": {"r²SCAN": -0.6, "LAK": -0.63, "PBEsol": -0.51}, "parts_of_PBEsol's_change_eV": {"initial_state": -0.03, "final_state": -0.48}}], "near_atoms_angstrom": {"Si141": [-0.74, 1.07, 0.3], "Si197": [0.88, -0.54, 0.91], "O257": [-2.14, 0.71, -0.43], "O201": [1.79, -1.51, -0.07], "O243": [-0.11, 2.46, -0.35], "O132": [1.78, 0.35, 1.87], "O189": [0.33, -1.99, 1.71], "O244": [-0.9, 1.94, 1.78], "Si159": [1.5, -2.86, 0.85], "O191": [-2.9, -0.33, 1.75], "O195": [-0.69, -1.59, -3.01], "Si254": [-3.48, 0.1, 0.31], "Si220": [-0.35, 3.36, 1.03], "N23": [-0.31, -0.13, 3.86], "O147": [0.95, -4.08, -0.04], "Ti24": [1.89, 0.3, 3.76], "O252": [-4.12, -1.11, -0.58]}, "PBEsol's initial-state changes of the near atoms' lines, with no hole, eV": {"Si141 2p": -0.1, "Si197 2p": -0.03, "O257 1s": 0.09, "O201 1s": 0.07, "O243 1s": 0.02, "O132 1s": 0.05, "O189 1s": 0.07, "O244 1s": -0.05, "Si159 2p": 0.1, "O191 1s": -0.03, "O195 1s": 0.09, "Si254 2p": 0.06, "Si220 2p": -0.04, "N23 1s": -0.01, "O147 1s": 0.03, "Ti24 2p": 0.01, "O252 1s": 0.01}}], "agreement_of_the_functionals_on_the_changes": {"margin": 0.1, "all methods": {"on_each_atom's_sign": {"agree": 2, "disagree": 0}, "on_each_pair's_order": {"agree": 1, "disagree": 0}}, "LAK against r²SCAN": {"on_each_atom's_sign": {"agree": 2, "disagree": 0}, "on_each_pair's_order": {"agree": 1, "disagree": 0}, "mean_difference": -0.035, "mean_absolute_difference_as_percent_of_the_mean_size": 4.9, "mean_absolute_difference_in_changes_between_atoms_as_percent_of_their_mean_size": 4.5}, "PBEsol against r²SCAN": {"on_each_atom's_sign": {"agree": 2, "disagree": 0}, "on_each_pair's_order": {"agree": 1, "disagree": 0}, "mean_difference": 0.095, "mean_absolute_difference_as_percent_of_the_mean_size": 13.4, "mean_absolute_difference_in_changes_between_atoms_as_percent_of_their_mean_size": 4.5}}, "median minutes for one hole on 32 CPUs, with each functional starting from the last one's orbitals": {"PBEsol": 13.6, "r²SCAN": 6.5, "LAK": 6.7}, "run_times": ["single points of the ground state in VASP, in PBEsol, then r²SCAN, then LAK, 2 runs (265 to 266 atoms): 1,633 to 2,598 s each on 32 vCPUs (AMD EPYC).", "single points with a core hole in VASP, in PBEsol, then r²SCAN, then LAK, 7 runs (265 to 266 atoms): 1,375 to 2,054 s each on 32 vCPUs (AMD EPYC)."]}